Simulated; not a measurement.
{"formula": "AgScGeS3", "space_group": "Cmcm", "property": "band gap under pressure", "method": {"name": "r²SCAN, from cells of slightly less and more volume with the shape and atoms relaxed, at 0 K", "program": "dft", "known_error": "In our tests of r²SCAN on nine mostly stiff crystals without moments, the gap's dE/d ln V was on average 1.0 eV from the measured one and its dE/dP 7 meV per GPa, though a soft crystal's error per GPa can be many times that."}, "notes": ["The remaining notes are on the crystal's structure and ground state.", "r²SCAN puts Cu's and Ag's filled d levels too high, so such a compound's gap is typically 0.6 to 1.1 eV too narrow, and can close."], "caution": "Some of these results are doubtful; see the notes after them.", "structure": {"cell": {"a": 3.67, "b": 13.746, "c": 10.032}, "sites": [["Ag", "4c", 0, 0.3298, 0.25], ["Sc", "4a", 0, 0, 0], ["Ge", "4c", 0, 0.6663, 0.25], ["S", "4c", 0, 0.0488, 0.25], ["S", "8f", 0, 0.3707, 0.0165]], "relaxed_in": "r²SCAN", "starting_structure": "a calculated one from the Open Quantum Materials Database"}, "values": {"gap_slope_with_pressure_meV_per_GPa": -56.3, "gap_slope_with_log_volume_eV": 2.33, "least_direct_gap_slope_with_log_volume_eV": 0.4, "hydrostatic_bulk_modulus_GPa": 41.4}, "ground_state": {"method": "r²SCAN", "program": "dft", "energy_above_hull_meV_per_atom": 94, "band_gap_eV": 1.08, "magnetic_order": "none"}, "notes_on_the_results": {"notes": ["With 2% less and more volume (steps of 0.02 in ln V), and the shape and atoms relaxed, the pressure changes by +0.88 and −0.78 GPa, which is a bulk modulus of 41.4 GPa. Each 1% of volume changes a by 0.23%, b by 0.69% and c by 0.07%.", "The r²SCAN gap changes by −47 meV when squeezed and by +46 meV when stretched, so dE/d ln V is 2.33 eV and dE/dP is −56.3 meV per GPa.", "The least direct gap changes by −11 meV when squeezed and by +5 meV when stretched, so its dE/d ln V is 0.40 eV and its dE/dP is −9.8 meV per GPa. The two sides differ, so that slope is rough.", "A slope of under 1 eV in the volume is within the method's error, so even its sign is unsure."]}, "run_times": {"this_property": ["r²SCAN relaxation in a fixed cell, 6 runs (12 atoms, 160 k-points): from 9 s (3 steps) to 24 s (5 steps) on 16 vCPUs (AMD EPYC), summing to 97 s.", "r²SCAN single point with band energies, 3 runs (12 atoms, bands at 28 k-points): from 8 s (40 k-points) to 15 s (48 k-points) on 4 vCPUs (AMD EPYC), summing to 31 s.", "Together these used 28 vCPU-minutes."]}}